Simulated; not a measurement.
{"film": "Ru", "face": "Ru(0001)", "precursor": "Ru(PF3)5", "co_reactants": ["CH3CH(CH3)OH"], "about": "A calculated cycle of thermal atomic layer deposition (ALD), in growth on one face of the film itself, so it says nothing of nucleation on another material. Its values are calculated, and use a measurement only where they say so. The precursor and the process may never have been tried, and volatility wasn't calculated. * marks an adsorbed species, (g) a gas and (s) a solid. Formulas show which atoms are joined, and no multiple bonds.", "caveat": "In rev-vdW-DF2's tests of this slab with Cl, CO and an adatom, a finer k-mesh than the energies' moved an energy of adsorption by up to 0.01 eV (0.5%), a wider cell (where the site was the same) by 0.01 eV (0.6%), and more held layers by 0.07 eV (3.3%), where the percentages are of those energies' mean size.", "series": ["Thermal ALD on Ru(0001) with CH3CH(CH3)OH, in which the metal's precursor changes", "Thermal ALD on Ru(0001) from Ru(PF3)5, in which the co-reactant changes", "Thermal ALD from Ru(PF3)5 and CH3CH(CH3)OH, in which the film or its face changes"], "conditions": "Ru(PF3)5 at 10 Pa for 2 s, then CH3CH(CH3)OH at 100 Pa for 10 s, each followed by 5 s in vacuum.", "method": {"slab": "The slab was cut from the crystal at rev-vdW-DF2's lattice (a = 2.711, c = 4.276 Å), and is 6.4 Å thick, with its lowest 50% of atoms held.", "dft": "Plane-wave PAW DFT in our DFT code. Each adsorbed fragment and each step was calculated alone on a slab about 11 to 14 Å wide. Learned potentials proposed poses and paths, and rev-vdW-DF2 gave the structures and the adsorbates' harmonic vibrations. r²SCAN+rVV10, optB88-vdW and RPBE are single points on those. optB88-vdW is close kin to rev-vdW-DF2, so their agreement shows little. RPBE has no dispersion, and can leave a molecule unbound on those structures, which acts as a false barrier to its landing, so its kinetics means little for bulky precursors.", "network": "The steps were listed by rule: the loss of each ligand, the scissions of small fragments, chosen transfers of H and of ligands, and the ways to volatile products. A step outside that list may be faster. A metal complex or silane that any of our cycles doses is taken only in the pose in which it lands, even where a step makes it on the face. Some have a form that is lower by 0.2 to about 2 eV, so such a step can be far too slow. A larger ligand breaks down only by the one or two routes that a rough search with the learned potential PET-MAD found easiest, and takes H in one order. That choice matters: for one Ru precursor, adding other cycles' carbon fragments cut the growth 7 to 600 times, and the precursor's own deposition thousands of times.", "rates": "Harmonic transition-state theory, on the adsorbates' own modes less a saddle's lowest, with those under 50 cm⁻¹ raised to that, and ideal gases with their full entropy. There's no tunnelling, and equivalent paths count once. Diffusion and a molecule's landing in its adsorbed state are assumed to have no barrier. An atom joins or leaves a solid, with no barrier, as a bare adatom. On a flat face a lone one usually lies well above the solid, so the last ligand may leave more easily at a real step or island. A metal atom can also do so with one of the face's O, as at a kink, and in a further run with one halogen. Either can give etching, which may or may not be real. Where DFT's layers of a compound film's own elements, or of Al or Zn, gather into islands, atoms also pass straight between those and the solids, which can speed etching as well as growth, though a step's values are a lone adatom's. Other atoms first have to leave theirs.", "simulation": "Our own mean-field rate equations, with 15 sites a nm² and nothing fitted to measurements, ran from the clean face for up to 100 cycles. Residues can go on building up for thousands, so even a growth that isn't marked as still changing may later fall, or stop. By-products never return, one with a metal, Si or B but no C or H leaves no faster than its vapour pressure in that functional allows (where it isn't also a reactant, and the calculated solids and 100 Pa of O2 can make it up; RPBE's is often many powers of ten above the others', and can give false etching), and the face keeps its structure. In a cycle, residues stay on top and block the face, and a solid that their chemical potentials favour is only noted. The precursor was also run by itself, on the steps that all its cycles on this face share, and once more with its metal's carbides, nitrides, oxides and phosphides free to grow and one atomic layer of the film within reach. Any carbon of its own can also become graphite, with no barrier, in a third such run, and in no other. In those three its own O, and its N except on a nitride, are crowded as its other fragments are. No other solid has a surface of its own, so the model can miss the growth of an oxide that ends a real window. The cycles ended sooner only where they repeated exactly, or were very slow to integrate. Any others are marked as still changing if their deposit varied by over 5% plus 0.005 atoms a nm² in the last 30, unless they swing. A swing's mean can depend on the time steps. Bare foreign adatoms that are under 1e-20 a site name no solid, unless the face also holds islands of them, or bare carbon chains.", "crowding": "A fragment's binding weakens as in DFT's layers of it, or of one with the same two or more atoms other than H, and steeply beyond the densest, which a small cell can make too sharp for a large ligand. Any other, and NH3, is raised by the layer's spreading pressure times its van der Waals footprint, and if it's volatile by at most its binding. Any attraction in DFT's layers is left out, unless single atoms gather into islands. A gas with a calculated vapour pressure counts as volatile above 1e-4 Pa, a sharp switch that can itself start or stop the growth. Only this cycle's own layers lend their curves, so another cycle on this face may crowd the same fragment differently. A molecule that may lie on top of the layer takes almost no room, so one that evaporates slowly can pile up past a layer. A metal complex's saddle is raised as its reactants are, and any other by the mean of its two sides. There are no hydrogen bonds between unlike species, so NH3 and H2O are hindered too much. In 5678 of our rev-vdW-DF2 calculations of a fragment or a saddle in a layer of another, made after this rule was chosen, the mean rise was 0.52 eV, and 0.80 eV by this rule, whose mean error was 0.50 eV (77% of the rises' mean size). 40% of those layers were of O, CO, Cl or F, and 75% on pure metals. A full layer can jam, since a step's products need their whole size in it, which can give a false lack of growth. Growth can be very sensitive to those sizes: making one residue 7% smaller cut one cycle's a hundredfold, and giving fragments that differ only in H their own sizes, in place of one, moved some onsets by over 200 K, in several functionals alike. The model also assumes that H crowds only H, that bare metal atoms crowd only each other, that a co-reactant's own O, N, halogen, Si, B, Al or Zn species crowd only each other (but for O beside a halide or oxide precursor), and that all the rest crowd each other. In DFT's layers those groups do crowd each other. The assumption stands in for a real layer's defects and for reactions on top of it, so the groups' amounts can add up to more than a real face holds. One further run has a single group. Where a layer was calculated in two cells, and its lone fragment binds more strongly in the wider one than in the narrower, that gain is left out, as is any smaller repulsion."}, "checks_against_measurements": ["This model missed our pass mark against published processes (70% of each outcome right, and temperatures within 50 K, better than guessing their median and 75% in order). So did an earlier version, whose cases guided its changes. It ran at its own doses, on flat faces, and is fitted to no case, but wasn't built blind to any. Growth counted, self-limited or not, at any temperature that the paper tried, unless one foreign solid stayed favoured. The figures are rev-vdW-DF2's. Its new cases are too few for a pass. Of 6 processes that grew the metal, it grew it in 3, but all of those are just old cases with one more dose. In 6 that grew an oxide or a nitride, it grew no metal, but nothing else either. For 7 precursors, its temperatures of decomposition were a mean 219 K from the published ones (42% of the absolute temperature; +162 K with its sign), or 120 K (23%; +40 K) if their carbon can become graphite, against 85 K for guessing their median. Many of the published ones are only upper bounds, and one is disputed. On the old cases, which are no test of the changes, it grew the metal in 19 of the 24 that did (RPBE in 4, and rev-vdW-DF2 in 2 if every adsorbate crowds every other), and wrongly in 3 of the 11 that didn't. It was off by 78 K (16%; +58 K) in 18 lowest reported temperatures of growth, against 47 K for guessing, and by 267 K (50%; +255 K) in 8 of decomposition, or 126 K (24%; +37 K) with graphite, against 86 K. Temperatures outside 50 to 650 °C count as those ends, and without graphite 9 of the 15 precursors didn't decompose below 650 °C. Most of the processes that grew the metal burn the ligands of Ru, Rh or Ir, and none confirms the model's growth from a chloride, or of a silicide or an aluminide.", "Against the tabulated enthalpies of 26 whole reactions of 12 precursors (halides, carbonyls and RuO₄), for each molecule of precursor, the mean absolute error was 1.57 eV (47% of the mean size) in rev-vdW-DF2, 1.59 (47%) in r²SCAN+rVV10, 1.94 (57%) in optB88-vdW and 1.76 (52%) in RPBE. Every one was too far uphill in every method, so the methods' spread doesn't show this error. VASP repeated three of them in all but RPBE, and was a further 0.05 to 0.36 eV uphill (2% to 13% of the error). In rev-vdW-DF2, 93 differences between them of over 0.3 eV (5.1 on average) were 15% off, and 95% had the right sign. So rev-vdW-DF2 missed our pass mark (0.5 eV and 15%). For 3 that burn two precursors' ligands, the mean absolute error was 5.53 eV (8.9% of the mean size) in rev-vdW-DF2, 4.46 (7.1%) in r²SCAN+rVV10, 5.67 (9.1%) in optB88-vdW and 4.88 (7.8%) in RPBE. So rev-vdW-DF2 missed our pass mark (the same).", "Against 15 barriers of small molecules on Ru, Rh, Ir and NiAl, derived from measurements (three are those of functionals that match molecular beams, one of them RPBE), the mean absolute error was 0.41 eV (46% of the mean size) in rev-vdW-DF2, 0.50 (55%) in r²SCAN+rVV10, 0.35 (39%) in optB88-vdW and 0.16 (18%) in RPBE. On average rev-vdW-DF2 put the 7 from the gas 0.56 eV (77%) too low, the 5 splittings on the surface 0.29 eV (31%) too low and the 3 recombinations 0.28 eV (22%) too high. In rev-vdW-DF2, 29 differences between them of over 0.2 eV (0.87 on average) were 58% off, and 86% had the right sign. So rev-vdW-DF2 missed our pass mark (0.2 eV and 25%, with differences under 50% off and 85% right in sign). RPBE met it. Trends between faces are barely tested. No measured case had a halogen, a precursor or a large ligand, or was on Mo or a silicide.", "Against 9 binding energies of H, O and small molecules on Ru, Rh and Ir, derived from measurements, the mean absolute error was 0.33 eV (29% of the mean size) in rev-vdW-DF2, 0.49 (43%) in r²SCAN+rVV10, 0.33 (29%) in optB88-vdW and 0.29 (25%) in RPBE. In rev-vdW-DF2, all of them were too strong. RPBE's error is mostly that of NH₃ and two alkanes, which it binds too weakly or not at all. In rev-vdW-DF2, 7 differences between them of over 0.2 eV (0.61 on average) were 25% off, and 100% had the right sign. So rev-vdW-DF2 missed our pass mark (0.2 eV and 25%, with differences under 50% off and 85% right in sign). Trends between faces are barely tested. No measured case had a halogen, a precursor or a large ligand, or was on Mo or a compound."], "this_network": {"fragments": 68, "steps": {"with a saddle": 88, "with no saddle on their lowest proposed path": 3, "dropped, since a fragment of theirs falls apart by itself": 1}, "layers": 13}, "how_steps_are_given": "Each functional's list is the reaction energy and the barrier (electronic, in eV), and log10 of the rate constant per second at 200, 300 and 400 °C. All are for the bare face, and count from reactants that lie apart, so crowding changes them. A rate is the constant times each reactant's coverage, and a landing's is for one site at its dose's pressure. The bonds and the prefactor are rev-vdW-DF2's, and the prefactor goes with the electronic barrier at 300 °C. The lists of fastest steps rank only scissions, chosen transfers and desorption, and not additions or most other reverse steps, which may be faster.", "cycle": {"simulation": "rev-vdW-DF2's at 400 °C", "outcome": "no growth of Ru, with solid C favoured", "route": "A closed route for one unit of film, which doesn't run at any useful rate. It's pieced together from the commonest steps in any of that simulation's cycles, with a preference for taking up a co-reactant and for ordinary by-products.", "net": {"reaction": "Ru(PF3)5(g) + 15 CH3CH(CH3)OH(g) → Ru(s) + 15 CH3C(CH3)O(g) + 5 PH3(g) + 15 HF(g)", "electronic energy, and free energy at 200, 300 and 400 °C with each gas at 1 bar, in eV": {"rev-vdW-DF2": [20.32, 2.71, -3.49], "r²SCAN+rVV10": [23.35, 5.75, 2.65, -0.45], "optB88-vdW": [20.38, 2.77, -0.32, -3.43], "RPBE": [15.5, -2.1, -5.2, -8.3]}, "by_other_methods": {"about": "Enthalpy at 298 K, partly from measurement. The gases and the solid's free atoms are in each method, in Gaussians, with rev-vdW-DF2's vibrations. The atoms condense by their elements' measured enthalpies of sublimation (CRC Handbook, 2000), and a compound forms from its elements in rev-vdW-DF2. It has no spin–orbit coupling, whose lowering of a heavy atom would put deposition further downhill. No rate or simulation uses it. Against the tabulated enthalpies of 12 reductions of gaseous halides and oxides by H₂, the mean absolute error was 0.46 eV (20% of the mean size) in ωB97M-V, 0.55 (23%) in ωB97M(2) and 0.35 (15%) in CCSD(T). So ωB97M-V missed our pass mark (0.5 eV and 15%). On the 26 reactions by which the slabs' methods were checked, the mean absolute error was 0.72 eV (21% of the mean size) in ωB97M-V, 0.85 (25%) in ωB97M(2) and 0.32 (9.4%) in CCSD(T). On the 3 that burn ligands, the mean absolute error was 1.68 eV (2.7% of the mean size) in ωB97M-V, 1.68 (2.7%) in ωB97M(2) and 0.32 (2.1%) in CCSD(T) (on the 1 that gave a value). No scored case had Rh or Ir.", "enthalpy_at_25_°C_eV": {"CCSD(T)": 18.38, "ωB97M-V": 18.78, "ωB97M(2)": 19.05}}}, "doses": [{"dose": "Ru(PF3)5", "sum": "Ru(PF3)5(g) → Ru(s) + 15 F* + 5 P*", "steps": [{"step": "Ru(PF3)5(g) → Ru(PF3)5*", "rev-vdW-DF2": [-0.51, 0.0, 3.5, 2.9, 2.4], "r²SCAN+rVV10": [-0.79, 0.0, 3.5, 3.5, 3.5], "optB88-vdW": [-0.74, 0.0, 3.5, 3.5, 3.5], "RPBE": [0.42, 0.42, -6.3, -5.2, -4.5]}, {"step": "Ru(PF3)5* → Ru(PF3)4* + PF3*", "rev-vdW-DF2": [-2.85, 0.44, 6.7, 7.5, 8.1], "r²SCAN+rVV10": [-3.44, 0.15, 9.8, 10.0, 10.2], "optB88-vdW": [-2.67, 0.4, 7.1, 7.8, 8.3], "RPBE": [-1.14, 1.64, -6.1, -3.1, -1.0], "bonds_at_the_saddle": "Ru–P 2.33 Å", "log10_prefactor": 11.4}, {"step": "Ru(PF3)4* → Ru(PF3)3* + PF3*", "rev-vdW-DF2": [-1.27, 0.03, 11.9, 11.9, 11.9], "r²SCAN+rVV10": [-1.18, 0.01, 12.0, 12.1, 12.1], "optB88-vdW": [-1.29, 0.05, 11.7, 11.7, 11.8], "RPBE": [-1.86, 0.07, 11.4, 11.5, 11.6], "bonds_at_the_saddle": "Ru–P 2.37 Å", "log10_prefactor": 12.2}, {"step": "Ru(PF3)3* → Ru(PF3)2* + PF3*", "rev-vdW-DF2": [-0.15, 0.42, 8.2, 8.9, 9.5], "r²SCAN+rVV10": [-0.29, 0.38, 8.6, 9.3, 9.8], "optB88-vdW": [-0.1, 0.4, 8.3, 9.0, 9.6], "RPBE": [0.03, 0.57, 6.5, 7.5, 8.3], "bonds_at_the_saddle": "Ru–P 3.30 Å", "log10_prefactor": 12.6}, {"step": "Ru(PF3)2* → Ru(PF3)* + PF3*", "rev-vdW-DF2": [-0.6, 8.4, 9.1, 9.6], "r²SCAN+rVV10": [-0.61, 0.47, 7.4, 8.3, 8.9], "optB88-vdW": [-0.58, 0.35, 8.8, 9.4, 9.9], "RPBE": [-0.52, 0.31, 9.1, 9.7, 10.1], "bonds_at_the_saddle": "Ru–P 3.33 Å", "log10_prefactor": 12.5}, {"step": "Ru(PF3)* → Ru* + PF3*", "rev-vdW-DF2": [-0.04, 0.44, 8.1, 8.9, 9.5], "r²SCAN+rVV10": [0.0, 0.52, 7.3, 8.3, 8.9], "optB88-vdW": [-0.04, 0.46, 7.9, 8.8, 9.4], "RPBE": [-0.13, 0.47, 7.9, 8.7, 9.3], "bonds_at_the_saddle": "Ru–F 3.34 Å", "log10_prefactor": 12.8}, {"step": "PF3* → PF2* + F*", "times": "5", "rev-vdW-DF2": [-0.05, 0.91, 3.2, 4.9, 6.1], "r²SCAN+rVV10": [-0.09, 0.92, 3.1, 4.8, 5.9], "optB88-vdW": [-0.01, 0.94, 2.9, 4.6, 5.8], "RPBE": [0.13, 1.07, 1.5, 3.5, 4.9], "bonds_at_the_saddle": "F–P 2.11 Å", "log10_prefactor": 12.9}, {"step": "PF2* → PF* + F*", "times": "5", "rev-vdW-DF2": [-0.2, 0.62, 6.5, 7.6, 8.4], "r²SCAN+rVV10": [-0.28, 0.7, 5.6, 6.9, 7.8], "optB88-vdW": [-0.19, 0.62, 6.5, 7.7, 8.5], "RPBE": [-0.06, 0.73, 5.4, 6.7, 7.6], "bonds_at_the_saddle": "P–F 2.14 Å", "log10_prefactor": 13.1}, {"step": "PF* → F* + P*", "times": "5", "rev-vdW-DF2": [0.04, 0.87, 4.0, 5.6, 6.7], "r²SCAN+rVV10": [-0.04, 0.96, 3.0, 4.8, 6.0], "optB88-vdW": [-0.01, 0.82, 4.6, 6.1, 7.1], "RPBE": [0.21, 0.98, 2.9, 4.7, 5.9], "bonds_at_the_saddle": "F–P 2.16 Å", "log10_prefactor": 13.3}, {"step": "Ru* → Ru(s)", "reaction_energy_eV": {"rev-vdW-DF2": -1.34, "r²SCAN+rVV10": -1.37, "optB88-vdW": -1.26, "RPBE": -1.24}}]}, {"dose": "CH3CH(CH3)OH", "sum": "15 CH3CH(CH3)OH(g) + 15 F* + 5 P* → 15 CH3C(CH3)O(g) + 5 PH3(g) + 15 HF(g)", "steps": [{"step": "CH3CH(CH3)OH(g) → CH3CH(CH3)OH*", "times": "15", "rev-vdW-DF2": [-0.91, 0.0, 5.0, 5.0, 4.9], "r²SCAN+rVV10": [-1.1, 0.0, 5.0, 5.0, 4.9], "optB88-vdW": [-0.97, 0.0, 5.0, 5.0, 4.9], "RPBE": [-0.02, 0.0, 1.2, 1.4, 1.5]}, {"step": "CH3CH(CH3)OH* → CH3CH(CH3)O* + H*", "times": "15", "rev-vdW-DF2": [-0.79, 0.7, 7.7, 8.6, 9.2], "r²SCAN+rVV10": [-0.89, 0.75, 7.1, 8.1, 8.8], "optB88-vdW": [-0.75, 0.75, 7.1, 8.1, 8.8], "RPBE": [-0.51, 0.87, 5.8, 7.1, 7.9], "bonds_at_the_saddle": "O–H 1.43 Å", "log10_prefactor": 14.7}, {"step": "CH3CH(CH3)O* → CH3C(CH3)O* + H*", "times": "15", "rev-vdW-DF2": [0.11, 0.77, 6.4, 7.6, 8.4], "r²SCAN+rVV10": [0.09, 0.79, 6.2, 7.4, 8.3], "optB88-vdW": [0.22, 0.86, 5.4, 6.8, 7.7], "RPBE": [0.96, 4.4, 5.9, 7.0], "bonds_at_the_saddle": "C–H 1.60 Å", "log10_prefactor": 14.3}, {"step": "CH3C(CH3)O* → CH3C(CH3)O(g)", "times": "15", "rev-vdW-DF2": [1.09, 1.09, 7.0, 8.9, 10.3], "r²SCAN+rVV10": [1.31, 1.31, 4.6, 7.0, 8.6], "optB88-vdW": [1.08, 1.08, 7.1, 9.0, 10.3], "RPBE": [-0.22, 0.0, 13.0, 13.1, 13.1], "log10_prefactor": 18.5}, {"step": "F* + H* → HF*", "times": "15", "rev-vdW-DF2": [0.79, 1.14, 1.8, 3.9, 5.3], "r²SCAN+rVV10": [0.95, 1.31, 0.1, 2.4, 4.1], "optB88-vdW": [0.78, 1.16, 1.6, 3.7, 5.2], "RPBE": [0.57, 1.05, 2.9, 4.7, 6.1], "bonds_at_the_saddle": "F–H 1.29 Å", "log10_prefactor": 13.9}, {"step": "HF* → HF(g)", "times": "15", "rev-vdW-DF2": [0.22, 0.22, 11.9, 12.2, 12.3], "r²SCAN+rVV10": [0.33, 0.33, 10.7, 11.2, 11.5], "optB88-vdW": [0.23, 0.23, 11.7, 12.0, 12.2], "RPBE": [-0.04, 0.0, 13.0, 13.1, 13.1], "log10_prefactor": 14.1}, {"step": "H* + P* → PH*", "times": "5", "rev-vdW-DF2": [0.6, 0.72, 5.9, 7.3, 8.2], "r²SCAN+rVV10": [0.63, 0.82, 4.9, 6.4, 7.5], "optB88-vdW": [0.57, 0.71, 6.1, 7.4, 8.3], "RPBE": [0.51, 0.65, 6.7, 7.9, 8.8], "bonds_at_the_saddle": "P–H 1.91 Å", "log10_prefactor": 13.6}, {"step": "PH* + H* → PH2*", "times": "5", "rev-vdW-DF2": [0.68, 0.91, 2.8, 4.6, 5.8], "r²SCAN+rVV10": [0.76, 0.99, 2.0, 3.9, 5.2], "optB88-vdW": [0.69, 0.83, 3.6, 5.2, 6.4], "RPBE": [0.66, 0.81, 3.8, 5.4, 6.5], "bonds_at_the_saddle": "P–H 1.45 Å", "log10_prefactor": 12.6}, {"step": "PH2* + H* → PH3*", "times": "5", "rev-vdW-DF2": [1.2, 1.25, -2.1, 0.5, 2.4], "r²SCAN+rVV10": [1.35, 1.39, -3.6, -0.7, 1.4], "optB88-vdW": [0.98, 1.06, -0.1, 2.2, 3.8], "RPBE": [0.95, 1.06, 0.0, 2.3, 3.9], "bonds_at_the_saddle": "P–H 1.44 Å", "log10_prefactor": 11.5}, {"step": "PH3* → PH3(g)", "times": "5", "rev-vdW-DF2": [1.64, 1.64, -1.2, 1.6, 3.6], "r²SCAN+rVV10": [1.85, 1.85, -3.4, -0.2, 2.0], "optB88-vdW": [1.61, 1.61, -0.8, 1.9, 3.8], "RPBE": [1.07, 1.07, 4.9, 6.6, 7.9], "log10_prefactor": 16.0}]}]}, "competing_reactions": {"fastest_steps_of_each_reactant_and_ligand": {"Ru(PF3)5*": [{"step": "Ru(PF3)5* → Ru(PF3)5(g)", "rev-vdW-DF2": [0.51, 0.51, 13.0, 13.1, 13.1], "r²SCAN+rVV10": [0.79, 0.79, 10.0, 11.2, 12.1], "optB88-vdW": [0.74, 0.74, 10.5, 11.6, 12.4], "RPBE": [-0.42, 0.0, 13.0, 13.1, 13.1], "log10_prefactor": 17.5}, {"step": "Ru(PF3)5* → Ru(PF3)4* + PF3*", "values": "as above"}], "CH3CH(CH3)OH*": [{"step": "CH3CH(CH3)OH* → CH3CH(CH3)OH(g)", "rev-vdW-DF2": [0.91, 0.91, 7.3, 8.9, 9.9], "r²SCAN+rVV10": [1.1, 1.1, 5.3, 7.2, 8.5], "optB88-vdW": [0.97, 0.97, 6.7, 8.4, 9.5], "RPBE": [0.02, 0.02, 13.0, 13.1, 13.1], "log10_prefactor": 16.9}, {"step": "CH3CH(CH3)OH* → CH3CH(CH3)O* + H*", "values": "as above"}, {"step": "CH3CH(CH3)OH* → CH3CH(CH2)OH* + H*", "rev-vdW-DF2": [-0.24, 0.6, 7.2, 8.1, 8.7], "r²SCAN+rVV10": [-0.37, 0.57, 7.5, 8.3, 8.9], "optB88-vdW": [-0.09, 0.71, 6.0, 7.1, 7.9], "RPBE": [0.12, 0.86, 4.4, 5.7, 6.7], "bonds_at_the_saddle": "C–H 1.52 Å", "log10_prefactor": 13.3}], "PF3*": [{"step": "PF3* → PF2* + F*", "values": "as above"}, {"step": "PF3* → PF3(g)", "rev-vdW-DF2": [1.81, 1.81, -1.8, 1.3, 3.5], "r²SCAN+rVV10": [2.24, 2.24, -6.4, -2.5, 0.3], "optB88-vdW": [1.8, 1.8, -1.7, 1.5, 3.6], "RPBE": [1.21, 1.21, 4.6, 6.6, 8.0], "log10_prefactor": 17.2}]}, "the_precursor_alone": {"about": "One dose and purge of the precursor on the clean face at 400 °C, in rev-vdW-DF2's simulation.", "gases_given_off_less_taken_up_per_nm2": {"Ru(PF3)5(g)": -0.051}, "left_on_each_nm2": {"F*": 0.75, "P*": 0.24}, "one_of_its_routes": "Ru(PF3)5(g) → Ru(s) + 15 F* + 5 P*", "steps": [{"step": "Ru(PF3)5(g) → Ru(PF3)5*", "values": "as above"}, {"step": "Ru(PF3)5* → Ru(PF3)4* + PF3*", "values": "as above"}, {"step": "Ru(PF3)4* → Ru(PF3)3* + PF3*", "values": "as above"}, {"step": "Ru(PF3)3* → Ru(PF3)2* + PF3*", "values": "as above"}, {"step": "Ru(PF3)2* → Ru(PF3)* + PF3*", "values": "as above"}, {"step": "Ru(PF3)* → Ru* + PF3*", "values": "as above"}, {"step": "PF3* → PF2* + F*", "times": "5", "values": "as above"}, {"step": "PF2* → PF* + F*", "times": "5", "values": "as above"}, {"step": "PF* → F* + P*", "times": "5", "values": "as above"}, {"step": "Ru* → Ru(s)", "values": "as above"}]}, "by_thermodynamics": {"about": "Each reactant's most favourable overall reaction by itself or with the film, whatever its rate, among the calculated solids and this network's gases, by rev-vdW-DF2's free energy at 300 °C.", "Ru(PF3)5": {"reaction": "Ru(PF3)5(g) → Ru(s) + 5 PF3(g)", "electronic energy, and free energy at 200, 300 and 400 °C with each gas at 1 bar, in eV": {"rev-vdW-DF2": [2.3, -1.19, -1.85, -2.49], "r²SCAN+rVV10": [3.52, 0.03, -0.62, -1.26], "optB88-vdW": [2.31, -1.18, -1.83, -2.47], "RPBE": [1.59, -1.9, -2.55, -3.19]}, "agreement": "The functionals agree on the sign at 300 °C, where they differ by up to 1.93 eV, or 113% of its mean size."}, "CH3CH(CH3)OH": {"reaction": "CH3CH(CH3)OH(g) → 1/2 C(s) + 1/2 CO2(g) + 2 CH4(g)", "electronic energy, and free energy at 200, 300 and 400 °C with each gas at 1 bar, in eV": {"rev-vdW-DF2": [-0.65, -1.7, -1.89, -2.07], "r²SCAN+rVV10": [-0.63, -1.68, -1.87, -2.05], "optB88-vdW": [-0.7, -1.75, -1.94, -2.12], "RPBE": [-0.94, -1.99, -2.18, -2.36]}, "agreement": "The functionals agree on the sign at 300 °C, where they differ by up to 0.31 eV, or 16% of its mean size."}}, "decomposition_in_the_gas": {"method": "Single points in Gaussian bases in our DFT code, on PBE0-D3(BJ) structures, for the single steps that a search with the learned potential OrbMol-v2 found likeliest. Saddles have transition-state theory's rates, and bonds that break without one a ceiling, from rejoining at every collision. The rates are for 10 Pa of the vapour in 100 Pa of N2, and are forward ones alone, so less is lost where the products rejoin. Surfaces, chains and routes of several steps aren't counted, and can be far faster. Against 5 measured rates of silanes' and aluminium alkyls' eliminations at high pressure, the rates were off by a mean factor of 18.1 in ωB97M-V, 19.8 in PBE0-D3(BJ) and 86.0 in r²SCAN-D4. As free-energy barriers, in ωB97M-V, 8 differences between them of over 0.2 eV (0.68 on average) were 29% off, and 100% had the right sign. So ωB97M-V missed our pass mark (tenfold, with differences under 50% off and 85% right in sign). No transition metal's rate was checked, nor the slowing at low pressure. These rates aren't in the simulation.", "Ru(PF3)5": {"fastest_at_400_°C": "Ru(PF3)5 → Ru(PF3)4 + PF3", "log10 of a ceiling on the calculated channels' forward rate per second at 200, 300 and 400 °C": {"ωB97M-V": [0.1, 3.6, 5.9], "PBE0-D3(BJ)": [-0.6, 3.0, 5.4], "r²SCAN-D4": [-0.4, 3.1, 5.6], "ωB97M(2)": [-1.1, 2.5, 5.1], "CCSD(T)": [0.0, 3.5, 5.9]}}, "CH3CH(CH3)OH": {"fastest_at_400_°C": "CH3CH(CH3)OH → CH3CHCH2 + H2O", "log10 of the calculated channels' forward rate per second at 200, 300 and 400 °C": {"ωB97M-V": [-16.1, -10.9, -7.3], "PBE0-D3(BJ)": [-15.7, -10.5, -6.9], "r²SCAN-D4": [-14.0, -9.2, -5.6], "ωB97M(2)": [-16.6, -11.3, -7.6], "CCSD(T)": [-16.9, -11.6, -7.8]}}}}, "simulated_growth": {"about": "Simulated every 25 °C. Growth is the metal's atoms a nm² in the last cycle, and counts from 0.15. It's unlimited, as in chemical vapour deposition, if it's over 30 or if a dose of the precursor by itself still deposits over a quarter as much after 200 to 1,900 s of it, on the shared steps, which lack any traps or routes that this cycle's add. That deposit may then still be changing, by tenfold or more. What one reactant deposits otherwise is named at about that share, and etching is a net loss of the metal. Such rates assume an endless supply of gas. Self-limited growth needn't be saturated, since the cycle may clear the residues that stop a reactant by itself. A window is where growth is self-limited, the metal's share of the deposit is within 9 at.% of the film's, the precursor doesn't go on depositing with its residues, and no foreign solid is named. One is named only if it's favoured at the end of every dose (in unlimited growth, of the precursor's), among the elements and the incomplete set of compounds, nearly all binary, that were calculated. The face also has to hold over one atom a nm² of each of its foreign elements, even if only in whole ligands, so a solid may be favoured within a window too. Of several, the one that gains most for each of its atoms is named, though another may be more stable. All four functionals put every checked deposition from a halide, a carbonyl or RuO4 too far uphill, by about half of its enthalpy's mean size, so a lack of growth, or etching, may be false even where they agree.", "rev-vdW-DF2": {"outcomes": {"50 to 650 °C": "no growth of Ru, with solid C favoured"}, "°C": [100, 150, 200, 250, 300, 350, 400], "Ru in a cycle": [0, 0, 0, 0, 0, 0, 0], "Ru from the precursor alone": [0, 0, 0, 0, 0, 0, 0.0098], "at_400_°C_where_the_cycles_give_no_growth": {"left_on_each_nm2": {"C2*": 5.4, "C*": 0.3, "P*": 0.25, "CHC*": 0.056}}}, "r²SCAN+rVV10": {"outcomes": {"50 to 650 °C": "no growth of Ru, with solid C favoured"}, "°C": [100, 150, 200, 250, 300, 350, 400], "Ru in a cycle": [0, 0, 0, 0, 0, 0, 0], "Ru from the precursor alone": [0, 0, 0, 0, 0.005, 0.017, 0.05], "at_400_°C_where_the_cycles_give_no_growth": {"left_on_each_nm2": {"C2*": 4.5, "PF*": 1.1, "P*": 0.88, "C*": 0.14}}}, "optB88-vdW": {"outcomes": {"50 to 650 °C": "no growth of Ru, with solid C favoured"}, "°C": [100, 150, 200, 250, 300, 350, 400], "Ru in a cycle": [0, 0, 0, 0, 0, 0, 0], "Ru from the precursor alone": [0, 0, 0, 0.0085, 0.038, 0.11, 0.23], "at_400_°C_where_the_cycles_give_no_growth": {"left_on_each_nm2": {"C2*": 4.1, "C*": 1.2, "P*": 0.56}, "most_limiting_step": "Ru(PF3)5* → Ru(PF3)4* + PF3*, in the dose and purge of Ru(PF3)5. Its barrier on the bare face is 0.40 eV. Made ten times faster both ways, it raises the growth a few cycles later from 2.2e-05 to 0.00022, the most of 33 tried that pile up no residue. Over the last 20 of 200 more cycles the mean growth is 0.00021 with that haste, and 2.1e-05 without."}}, "RPBE": {"outcomes": {"50 to 625 °C": "no growth of Ru", "650 °C": "no growth of Ru, with solid C favoured"}, "°C": [100, 150, 200, 250, 300, 350, 400], "Ru in a cycle": [0, 0, 0, 0, 0, 0, 0], "Ru from the precursor alone": [0, 0, 0, 0, 0, 0, 0], "at_400_°C_where_the_cycles_give_no_growth": {"left_on_each_nm2": {"C*": 0.054}}}, "rev-vdW-DF2, if every adsorbate crowds every other": {"50 to 650 °C": "no growth of Ru, with solid C favoured"}}, "one_simulated_cycle": {"about": "Cycle 100 of rev-vdW-DF2's simulation at 400 °C, on each nm². Only the largest amounts are given.", "doses": [{"dose": "Ru(PF3)5", "gases_given_off_less_taken_up": {"H2(g)": 0.012}, "left_after_its_purge": {"C2*": 5.4, "C*": 0.3, "P*": 0.25}}, {"dose": "CH3CH(CH3)OH", "gases_given_off_less_taken_up": {"CH3CH(CH3)OH(g)": -0.056, "H2(g)": 0.048, "CH3C(CH3)O(g)": 0.033, "CH3C(CH2)OH(g)": 0.021}, "left_after_its_purge": {"C2*": 5.4, "C*": 0.3, "P*": 0.25, "CHC*": 0.056}}]}, "simulated_window_up_to_400_°C": {"rev-vdW-DF2": "none", "r²SCAN+rVV10": "none", "optB88-vdW": "none", "RPBE": "none", "agreement": "No functional has one.", "rev-vdW-DF2, if every adsorbate crowds every other": "none"}}